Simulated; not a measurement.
{"step": "Ir(CH2CHCH2)3* + O* → Ir(CH2CHCH2)2(CH2CCH2)* + OH*", "covered_by": "O*, 14 in the cell, or 7.7 a nm²", "face": "Ir(211)", "about": "Part of a network of reactions for the thermal atomic layer deposition of Ir on itself. The slab was cut from the crystal at rev-vdW-DF2's lattice (a = 3.859 Å), and is 8.5 Å thick, with its lowest 50% of atoms held. It has (111) terraces three atoms wide, between (100) steps. In rev-vdW-DF2's tests of this slab with Cl, CO and an adatom, a finer k-mesh than the energies' moved an energy of adsorption by up to 0.008 eV (0.4%), a wider cell (where the site was the same) by 0.009 eV (0.5%), and more held layers by 0.02 eV (1.2%), where the percentages are of those energies' mean size.", "method": "Plane-wave PAW DFT in our DFT code. rev-vdW-DF2 made the structures and vibrations, from starts that learned potentials proposed, and r²SCAN+rVV10, optB88-vdW and RPBE are single points on those structures. optB88-vdW is close kin to rev-vdW-DF2, so their agreement shows little. RPBE has no dispersion, so it binds large fragments too weakly, to the slab and to each other. A star marks what is adsorbed. Energies are electronic, with no zero-point energy unless they say so. PET-MAD ran with D3 dispersion. The slab is Ir120, with its lowest 60 atoms held, in a cell of 1.82 nm² by 25 Å, with a dipole correction. Its k-mesh is 2×2 shifted for structures and 2×2 shifted for energies, which are extrapolated from a Gaussian smearing of 0.2 eV. Each energy had a search for lower electronic states. rev-vdW-DF2's also tested for a magnet, and the other methods have spin only where it found one. In a bond or a structure the slab's atoms are marked (s) and the layer's (l), and z is from the slab's highest atom under the layer alone. Atoms count as bonded within 1.22 times the sum of their covalent radii plus 0.1 Å, and hollows of different stacking aren't told apart. Wavenumbers are with the slab held still, so by the reduced mass the stretch of a bond to one of its atoms is too low, by up to about half where that atom is much the lighter. The layer is held still too, so the stretch of a heavy atom's bond to one of its light atoms can be several times too low. The layer's copies are spectators, and whatever the equation names is added to them. Every structure has that same count, which stay whole on the slab but are arranged anew, and its energy is taken against the layer alone, as its own search arranged it, which needn't be the lowest way. What is added can squeeze the spectators into the rest of a small cell, which can cost more than on a wide face at this coverage. Only a metal atom that is added, bare or in a complex, may bond to spectators, and not if one of its ligands is their like. Any other bond to one counts as another species, and so as another step. Whether such a layer would form, or last at a process's temperature, isn't tested here. Each reactant and product is at its lowest found, in a cell of its own with the whole layer. But Ir(CH2CHCH2)3* was sought by landing the free molecule, so a lower form may lie behind a barrier. A path may pass through such a form, and the values still count from the given one.", "the_layer_alone_in_rev-vdW-DF2": {"copies_by_their_bonds": {"O to 2 Ir": 10, "O to 3 Ir": 4}}, "search": "The learned potential PET-MAD began 18 scans and 40 guesses with the bonds half made, tried tops in 96 further arrangements of the spectators, and refined the lowest. DFT tried 2 of its lowest paths, and a lower one may exist. Moves between sites, of the spectators too, are taken to be faster than the step.", "known_errors": ["Against 15 barriers of small molecules on Ru, Rh, Ir and NiAl, derived from measurements (three are those of functionals that match molecular beams, one of them RPBE), the mean absolute error was 0.41 eV (46% of the mean size) in rev-vdW-DF2, 0.50 (55%) in r²SCAN+rVV10, 0.35 (39%) in optB88-vdW and 0.16 (18%) in RPBE. On average rev-vdW-DF2 put the 7 from the gas 0.56 eV (77%) too low, the 5 splittings on the surface 0.29 eV (31%) too low and the 3 recombinations 0.28 eV (22%) too high. In rev-vdW-DF2, 29 differences between them of over 0.2 eV (0.87 on average) were 58% off, and 86% had the right sign. So rev-vdW-DF2 missed our pass mark (0.2 eV and 25%, with differences under 50% off and 85% right in sign). RPBE met it. Trends between faces are barely tested. No measured case had a halogen, a precursor or a large ligand, or was on Mo or a silicide.", "In all 26 whole reactions that were checked against tabulated enthalpies (of metal halides, carbonyls and RuO₄), all four methods put the way from the gaseous precursor to the film too far uphill, by a mean 1.6 to 1.9 eV a molecule (47% to 57% of the mean size). Their spread doesn't show this error, and how it's shared among the steps is unknown.", "That check is of clean faces. Among spectators only two values were checked, water's binding among O on Ru and CO's barrier to burning among O on Rh (with 0.44 of a layer, against the measured 0.5), and the mean absolute error was 0.18 eV (20% of the mean size) in rev-vdW-DF2, 0.33 (37%) in r²SCAN+rVV10, 0.18 (21%) in optB88-vdW and 0.27 (30%) in RPBE. These are too few for a pass.", "A lower arrangement may exist. A fragment that is no step's reactant has seldom had such a start.", "Of 161 random states and tops on covered faces, a search twice as long from another seed found one lower by over 0.1 eV for 29 (18%), by 1.12 eV at most, and only a higher one for 25. It found one for 1 of the 2 that had none.", "In 14 random cases with no spin in the narrower cells, VASP's r²SCAN+rVV10 gave the saddles' heights over their two ends within 0.008 eV of this program's on average (1.0% of their mean size), and 0.04 eV at worst."], "outcome": "The top is a saddle that was converged on DFT's forces, with a negative curvature along its mode. DFT relaxations from its two sides gave the structures before and after it. Those could stop at 0.05 eV/Å, so either may be a shelf and no true minimum.", "top_above_the_reactants_eV": {"covered": {"rev-vdW-DF2": 0.86, "r²SCAN+rVV10": 0.32, "optB88-vdW": 1.26, "RPBE": 2.92, "range": "2.60 eV, 194% of their mean size (0.94 eV without RPBE)"}, "clean": {"r²SCAN+rVV10": 2.72, "optB88-vdW": 2.49, "RPBE": 2.88}}, "rise_of_the_top_from_the_clean_face_eV": {"r²SCAN+rVV10": 2.59, "RPBE": 4.24, "signs": "agree"}, "rates": {"about": "By transition-state theory, at kT/h over the highest in free energy of the top and the two sides, with no tunnelling, diffusion or count of equivalent paths. Where two fragments meet, a constant is per site, and is to be multiplied by both coverages. The adsorbate's atoms vibrate harmonically on a rigid slab, with imaginary modes and those under 50 cm⁻¹ raised to that, which understates the entropy of what is loosely bound. They leave out the layer's own vibrations and the entropy of its arrangements. The products apart have no energy here, so no rise to them is counted.", "°C": [200, 300, 400], "forward": {"rev-vdW-DF2_zero_point_change_to_the_top_eV": -0.17, "rev-vdW-DF2_prefactor_over_the_top_at_300_°C_per_s": "1.2e+11", "log10_rate_constant_per_s": {"rev-vdW-DF2": [3.7, 5.0, 5.9], "r²SCAN+rVV10": [9.6, 9.8, 10.0], "optB88-vdW": [-0.4, 1.6, 3.0], "RPBE": [-18.1, -13.1, -9.5], "range": [27.7, 22.9, 19.5], "range_without_RPBE": [10.0, 8.2, 7.0]}}}, "in_rev-vdW-DF2": {"apart": {"Ir(CH2CHCH2)3*": "C to 1 Ir; Ir to a spectator's O", "O*": "O to 3 Ir"}, "along_the_path": {"before": {"eV_against_the_top_on_the_structures_mesh": -0.97, "parting_C21–H22_Å": 1.09, "forming_H22–O26_Å": 2.28, "bonded": "Ir to 5 Ir; C to 1 Ir (×5); O to 2 Ir"}, "top": {"eV_against_the_top_on_the_structures_mesh": 0.0, "parting_C21–H22_Å": 1.41, "forming_H22–O26_Å": 1.21, "bonded": "Ir to 5 Ir; C to 1 Ir (×5); O to 2 Ir"}, "after": {"eV_against_the_top_on_the_structures_mesh": -0.7, "parting_C21–H22_Å": 2.45, "forming_H22–O26_Å": 0.98, "bonded": "Ir to 5 Ir; C to 1 Ir (×5); O to 2 Ir"}}, "at_the_top": {"bonds_to_the_slab_Å": {"Ir1–Ir(s)": [2.67, 2.74, 2.79, 2.79, 2.79], "C2–Ir(s)": [2.25], "C5–Ir(s)": [2.28], "C10–Ir(s)": [2.11], "C15–Ir(s)": [2.13], "C18–Ir(s)": [2.17], "O26–Ir(s)": [2.01, 2.03]}, "own_bonds_Å": {"C2–C5": 1.4, "Ir1–C7": 2.21, "C5–C7": 1.46, "Ir1–C13": 2.28, "C10–C13": 1.52, "C13–C15": 1.49, "Ir1–C21": 2.15, "C18–C21": 1.46, "Ir1–C23": 2.18, "C21–C23": 1.41, "H22–O26": 1.21}, "bader_charge_e": -0.36, "bader_charges_e": {"Ir1": 0.35, "C2": -0.1, "C5": -0.06, "C7": -0.09, "C10": -0.08, "C13": -0.07, "C15": -0.11, "C18": -0.11, "C21": -0.25, "C23": -0.09, "O26": -0.85}, "work_function_eV": {"the_layer_alone": 6.82, "with_it": 5.67}, "wavenumbers_cm-1": "1440i 95 113 132 160 166 183 200 232 257 269 295 317 318 334 345 360 370 399 406 436 440 484 501 530 537 569 595 676 701 749 767 786 816 880 886 929 966 972 991 1008 1018 1020 1042 1055 1086 1096 1105 1120 1140 1161 1193 1195 1246 1259 1301 1343 1368 1381 1405 1429 1433 1439 1483 2899 2924 2941 2945 2977 2992 2993 3004 3004 3037 3062 3069 3126 3152", "to_the_nearest_spectators_Å": ["H3–O(l) 2.06", "H25–O(l) 2.36", "H4–O(l) 2.37"], "structure_Å": "Ir1 0.00 0.00 0.83; C2 -3.27 -1.76 1.89; H3 -3.96 -0.92 1.93; H4 -3.73 -2.75 1.99; C5 -1.94 -1.60 2.32; H6 -1.44 -2.49 2.67; C7 -1.28 -0.33 2.60; H8 -1.96 0.52 2.69; H9 -0.62 -0.40 3.48; C10 0.43 -3.27 1.61; H11 -0.08 -3.57 2.54; H12 1.27 -3.97 1.49; C13 0.99 -1.86 1.70; H14 0.94 -1.56 2.76; C15 2.42 -1.88 1.30; H16 2.94 -0.99 1.68; H17 2.93 -2.76 1.74; C18 0.86 3.26 1.22; H19 1.67 3.63 1.87; H20 0.05 4.00 1.16; C21 0.40 1.94 1.66; H22 -0.99 2.19 1.65; C23 1.20 1.00 2.35; H24 0.91 0.65 3.34; H25 2.29 1.04 2.20; O26 -2.14 2.36 1.34; Ir(s) -0.27 1.44 -1.54; Ir(s) 0.28 -1.23 -1.52; Ir(s) 2.14 0.56 -0.87; Ir(s) -2.43 1.00 -0.11; Ir(s) -2.00 -1.70 0.04; Ir(s) -0.88 -4.05 0.15; Ir(s) 2.75 -2.09 -0.80; Ir(s) 1.58 3.24 -0.82; Ir(s) -2.81 3.73 0.01; O(l) -4.34 0.69 0.69; O(l) 4.51 1.06 1.39; O(l) -3.11 -4.54 0.58"}}, "notes": ["Ir(CH2CHCH2)3* is bound differently on the clean face (Ir to 5 Ir; C to 1 Ir (×4); C to 2 Ir; H to 1 Ir), so the two faces' values are of unlike states.", "Some of the clean face's values are from a cell of another width."], "notes_on_the_results": {"doubts": ["The top, with the layer, moves an atom of the slab by about 0.76 Å, so it doesn't simply lie on the face as that was cut."]}, "run_times": ["a search for a fragment's layers with the learned potential PET-MAD (158 atoms): 4,424 s on 16 vCPUs (AMD EPYC).", "anneals by molecular dynamics, and relaxations with a learned potential, and not DFT (134 atoms): 85 s on one shared H100.", "relaxations with a learned potential, and not DFT (134 atoms): 1 s on one shared H100.", "rev-vdW-DF2 relaxation of a slab in our DFT code, 5 runs (134 atoms): 183 to 516 s each on 16 vCPUs (AMD EPYC, Intel Xeon).", "rev-vdW-DF2 single point on a slab in our DFT code, with a search for lower electronic states, 3 runs (134 to 160 atoms): 117 to 712 s each on 16 vCPUs (AMD EPYC).", "a search for a fragment's poses with the learned potential PET-MAD (145 atoms): 1,991 s on 16 vCPUs (Intel Xeon).", "a search for a step's saddles with the learned potential PET-MAD, 2 runs (146 to 160 atoms): 2,224 to 4,434 s each on 16 vCPUs (AMD EPYC).", "a search for a fragment's poses among spectators with the learned potential PET-MAD (159 atoms): 1,537 s on 16 vCPUs (AMD EPYC).", "rev-vdW-DF2 search for a saddle and its ends in our DFT code, with the learned potential PET-MAD choosing the steps (160 atoms): 4,904 s on 16 vCPUs (Intel Xeon).", "r²SCAN+rVV10 single point on a slab in our DFT code, with a search for lower electronic states, 2 runs (134 to 160 atoms): 370 to 521 s each on 16 vCPUs (AMD EPYC, Intel Xeon).", "optB88-vdW single point on a slab in our DFT code, with a search for lower electronic states, 2 runs (134 to 160 atoms): 153 to 255 s each on 16 vCPUs (Intel Xeon).", "RPBE single point on a slab in our DFT code, with a search for lower electronic states, 2 runs (134 to 160 atoms): 80 to 170 s each on 16 vCPUs (AMD EPYC, Intel Xeon).", "rev-vdW-DF2 force constants of an adsorbate by finite differences in our DFT code, 5 runs (160 atoms): 1,243 to 3,017 s each on 16 vCPUs (AMD EPYC, Intel Xeon)."]}